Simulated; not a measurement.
{"formula": "SnSe", "space_group": "Fm-3m", "property": "a calculation that gave no result", "of": {"calculation": "the study of a defect", "settings": {"put": "vacancy", "on": "Sn", "light": true}}, "method": {"name": "the study of a defect, for the crystal as relaxed in r²SCAN+rVV10", "program": "dft"}, "notes": ["The remaining notes are on the crystal's structure and ground state.", "A real form can lie above another if it is made at high pressure or temperature. DFT can also misrank two forms, as r²SCAN puts rutile above anatase, and hcp Co above bcc.", "The ground state's two gaps alone don't show whether spin–orbit coupling has inverted the bands."], "caution": "The crystal's structure or ground state is in some doubt; see the notes after the results.", "structure": {"cell": {"a": 5.982}, "sites": [["Sn", "4a", 0, 0, 0], ["Se", "4b", 0.5, 0.5, 0.5]], "relaxed_in": "r²SCAN+rVV10", "starting_structure": "a calculated one from the Materials Project"}, "ground_state": {"method": "r²SCAN+rVV10", "program": "dft", "energy_above_hull_meV_per_atom": 40, "magnetic_order": "none"}, "notes_on_the_results": {"notes": ["The crystal has no gap in HSE06, so its defects have no levels.", "The remaining notes are on the crystal's structure and ground state.", "The crystal lies 40 meV per atom above another structure of this formula, one from the Materials Project in space group Pnma.", "The ground state's bands, in r²SCAN+rVV10, touch or overlap only slightly, and that functional can close a real gap."]}, "run_times": {"this_calculation": ["r²SCAN single point, 2 runs (2 atoms): 5 s (6×6×6 k-mesh) and 5 s (9×9×9 k-mesh) on 4 vCPUs (AMD EPYC).", "r²SCAN single point with band energies, 6 runs (2 atoms, 432 k-points): from 4 s (bands at 32 k-points) to 8 s (bands at 417 k-points) on 4 vCPUs (AMD EPYC), summing to 32 s.", "HSE06 single point with band energies, 2 runs (2 atoms, 7×7×7 k-mesh): 19 s (bands at 3 k-points) and 39 s (bands at 14 k-points) on 16 vCPUs (Intel Xeon).", "Together these used 18 vCPU-minutes."]}}